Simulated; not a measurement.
{"formula": "Ir2Ta9S6", "space_group": "P-62m", "property": "electric field gradients and quadrupole couplings", "method": {"name": "r²SCAN", "program": "dft", "known_error": "These runs use's own PAW data, which differ from the ground state's."}, "notes": ["The gradients are for atoms at rest. Vzz is the tensor's principal value of largest size. A coupling is the size of eQVzz/h, for the isotope's tabulated quadrupole moment Q (Stone, IAEA, INDC(NDS)-0833, 2021). A site's number counts its element's sites in the structure's order.", "Spin–orbit coupling is left out, which can move the gradients at and beside Ir and Ta. In our tests it moved some heavy elements' by next to nothing, and Bi's in Bi₂Se₃ by over half."], "caution": "Some of these results are doubtful; see the notes after them.", "structure": {"cell": {"a": 10.454, "c": 3.374}, "sites": [["Ir", "2c", "1/3", "2/3", 0], ["Ta", "3f", 0.4607, 0, 0], ["Ta", "6k", 0.1964, 0.7435, 0.5], ["S", "3f", 0.707, 0, 0], ["S", "3g", 0.2814, 0, 0.5]], "relaxed_in": "r²SCAN", "starting_structure": "a guess, made by putting other elements into another crystal's structure, and relaxing or resizing it with learned potentials"}, "values": {"sites": {"Ir": {"Vzz_1e21_V_per_m2": 27.1, "asymmetry": 0.0, "Vzz_axis": "along c", "isotope": "191Ir", "quadrupole_coupling_size_MHz": 534, "highest_NQR_line_MHz": 267}, "Ta1": {"Vzz_1e21_V_per_m2": -11.0, "asymmetry": 0.28, "isotope": "181Ta", "quadrupole_coupling_size_MHz": 847, "highest_NQR_line_MHz": 180}, "Ta2": {"Vzz_1e21_V_per_m2": -11.8, "asymmetry": 0.49, "isotope": "181Ta", "quadrupole_coupling_size_MHz": 902, "highest_NQR_line_MHz": 189}, "S1": {"Vzz_1e21_V_per_m2": 1.46, "asymmetry": 0.02, "isotope": "33S", "quadrupole_coupling_size_MHz": 2.45, "highest_NQR_line_MHz": 1.23}, "S2": {"Vzz_1e21_V_per_m2": -2.43, "asymmetry": 0.98, "isotope": "33S", "quadrupole_coupling_size_MHz": 4.08, "highest_NQR_line_MHz": 2.34}}}, "ground_state": {"method": "r²SCAN", "program": "dft", "energy_above_hull_meV_per_atom": 77, "magnetic_order": "none"}, "notes_on_the_results": {"notes": ["At Ir, a coarser mesh of k-points changes the gradient by 13%.", "By Löwdin's projections in the DFT code, Ir's d orbitals hold 7.81 electrons, and dxy + dx²−y² − (dxz + dyz)/2 − dz² is +0.02, with z along the axis of Vzz. These counts move charge from anions to cations, so they compare only between sites with like neighbours, and to about 0.03 electron. A positive imbalance makes Vzz more positive, but uneven p orbitals, which aren't counted, often outweigh it.", "The gradient at Ir is less sure than the known error says.", "At Ta1, Ta2, S1 and S2, a coarser mesh of k-points may change the gradient by up to a quarter, or by 0.04 × 10²¹ V/m² where it is small.", "Where the asymmetry is near 1, Vzz's sign and axis say little."]}, "run_times": {"this_property": ["r²SCAN single point with electric field gradients (17 atoms, 684 k-points): 5.0 min on 4 vCPUs (Intel Xeon).", "r²SCAN single point with electric field gradients on a coarser k-mesh as a check (17 atoms, 375 k-points): 4.6 min on 4 vCPUs (Intel Xeon).", "r²SCAN single point (17 atoms, 375 k-points): 69 s on 4 vCPUs (Intel Xeon).", "Together these used 43 vCPU-minutes."]}}